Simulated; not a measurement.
{"formula": "Nb6PdPt", "space_group": "Pm-3", "property": "relaxed structure and formation energy", "method": {"name": "r²SCAN", "program": "dft", "known_error": "On alloys and other crystals with few anions or none in our tests, it missed measured formation enthalpies by 0.05 eV per atom and volumes by 1.5% on average. Its competing phases and elements may have used any of our builds. Put on one zero, their energies agreed within 0.13 meV per atom in nine of ten, but about one magnetic run in fifty ended in another state."}, "notes": ["A learned potential took the relaxation's first steps, and DFT finished it. No distortion of lower symmetry was looked for, except any that an order of spins or orbitals brings, so the crystal may be unstable against one.", "The values with spin–orbit coupling rest on a further run, with no atom moved. All the others leave it out.", "The hull is built from a list of measured and predicted phases of these elements, in the same method. Most of those were relaxed by a learned potential and then loosely by DFT, which in a few left the potential's cell as it was.", "In our tests the cohesive energies of 22 transition metals missed by 0.4 eV per atom on average, and a compound carries its elements' errors in proportion.", "The states at the Fermi level are averaged over about 0.1 eV.", "The formation energy is relative to bcc Nb, fcc Pd (ferromagnetic in r²SCAN, unlike the real metal; the moments lower that metal by about 10 meV per Pd atom) and fcc Pt.", "Our list of phases has no other structure of this formula, so none was compared.", "The relaxed crystal is itself among the listed phases, one from the Materials Project."], "structure": {"cell": {"a": 5.173}, "sites": [["Nb", "6f", 0.2514, 0, 0.5], ["Pd", "1a", 0, 0, 0], ["Pt", "1b", 0.5, 0.5, 0.5]], "relaxed_in": "r²SCAN", "before_relaxation": {"source": "a calculated one from the Materials Project", "space_group": "Pm-3", "cell": {"a": 5.201}, "sites": [["Nb", "6f", 0.2517, 0, 0.5], ["Pd", "1a", 0, 0, 0], ["Pt", "1b", 0.5, 0.5, 0.5]]}}, "values": {"formation_energy_eV_per_atom": -0.312, "energy_above_hull_meV_per_atom": 24, "cohesive_energy_eV_per_atom": 6.36, "band_gap_eV": 0.0, "states_at_fermi_level_per_eV_per_atom": 1.06, "unenhanced_sommerfeld_coefficient_mJ_per_K2_per_mol_of_atoms": 2.5, "density_g_per_cm3": 10.3, "volume_Å3_per_atom": 17.3, "magnetic_order": "none", "formation_energy_with_spin_orbit_eV_per_atom": -0.318, "band_gap_with_spin_orbit_eV": 0.0, "states_at_fermi_level_with_spin_orbit_per_eV_per_atom": 1.04, "dimensions_of_bonding": 3, "is_polar": false, "nearest_neighbours_Å": {"Nb–Nb": 2.57, "Nb–Pd": 2.89, "Nb–Pt": 2.89}, "neighbours": {"Nb": "10 Nb (1 at 2.57, 1 at 2.60 and 8 at 3.17 Å), 2 Pt at 2.89 Å and 2 Pd at 2.89 Å", "Pd": "12 Nb at 2.89 Å [icosahedron]", "Pt": "12 Nb at 2.89 Å [icosahedron]"}, "lowest_mixture_of_other_formulas": [{"formula": "Nb13Pt3", "space_group": "Fm-3", "share_of_atoms": 0.667, "formation_energy_eV_per_atom": -0.37, "structure_is_from": "our own calculations"}, {"formula": "Nb2Pd", "space_group": "Fmmm", "share_of_atoms": 0.292, "formation_energy_eV_per_atom": -0.244, "structure_is_from": "the Materials Project"}, {"formula": "NbPd2", "space_group": "Immm", "share_of_atoms": 0.042, "formation_energy_eV_per_atom": -0.436, "structure_is_from": "the Materials Project"}], "energy_above_that_mixture_meV_per_atom": 24}, "notes_on_the_results": {"notes": ["No lower state came from starting with parallel or opposed spins."]}, "run_times": {"relaxation_and_ground_state": ["The learned potential PET-MAD, first guess at the structure, which DFT may not use (8 atoms): 12 s on 4 vCPUs (AMD EPYC).", "r²SCAN single point, 18 runs: from 4 s (8 atoms, 5×5×5 k-mesh, spin-polarised) to 1.7 min (16 atoms, 128 k-points, spin-polarised, light settings) on 4 vCPUs, summing to 6.1 min.", "r²SCAN relaxation (8 atoms, 250 k-points, 5 steps): 9 s on 4 vCPUs (Intel Xeon 6975P-C).", "r²SCAN single point with band energies (8 atoms, 432 k-points, bands at 100 k-points): 9 s on 4 vCPUs (AMD EPYC 9R45).", "r²SCAN single point with density of states (8 atoms, 128 k-points, 1,024-point k-mesh for the density of states): 9 s on 4 vCPUs (Intel Xeon 6975P-C).", "r²SCAN+SOC single point with density of states (8 atoms, 128 k-points, 1,024-point k-mesh for the density of states): 25 s on 4 vCPUs (AMD EPYC 9R45).", "Together these used 29 vCPU-minutes."]}}